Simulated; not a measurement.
{"formula": "TiPt8", "space_group": "I4/mmm", "property": "a calculation that gave no result", "of": {"calculation": "a search for hops corrected by DFT", "settings": {"ion": "Pt", "by": "interstitial", "directions": 1}}, "method": {"name": "a search for hops corrected by DFT, for the crystal as relaxed in r²SCAN", "program": "UPET 0.3.1, and the DFT code"}, "structure": {"cell": {"a": 8.346, "c": 3.915}, "sites": [["Ti", "2a", 0, 0, 0], ["Pt", "8h", 0.3382, 0.3382, 0], ["Pt", "8i", 0.3289, 0, 0]], "relaxed_in": "r²SCAN", "starting_structure": "a measured one from the Crystallography Open Database"}, "ground_state": {"method": "r²SCAN", "program": "dft", "energy_above_hull_meV_per_atom": 0, "magnetic_order": "none"}, "notes_on_the_results": {"notes": ["No barrier is given for interstitial Pt, since DFT's steps left two of its forms and the top of the path at nearly one energy, and may have turned them into one structure, so the path's real top isn't known. Migration of interstitial Pt, in r²SCAN by the DFT code, in a supercell of 72 atoms that repeats every 11.4 Å, with the crystal's lattice held. Nudged elastic bands in the learned potential PET-MAD found the hops, and the lowest interstitial and the limiting saddle were then corrected by r²SCAN's energies and forces. The interstitial is neutral, since the crystal is a metal. As the potential relaxes it, without DFT, the interstitial can rest in several forms. Form A is at (0.05, 0.05, 0.00), with 1 Ti at 2.25 Å and 8 Pt at 2.56 to 2.78 Å (1 atom of Ti has moved 1.7 Å). Form B, which is 0.03 eV lower, is a pair of Pt atoms 2.36 Å apart that share one Pt1 site. Form C, which is 0.13 eV higher, is at (0.09, 0.15, 0.00), with 1 Ti at 2.21 Å and 5 Pt at 2.37 to 2.66 Å. Form D, which is 0.60 eV higher, is at (0.00, 0.33, 0.50), with 6 Pt at 2.40 to 2.45 Å and 2 Ti at 3.33 to 3.37 Å. In r²SCAN, with the potential's correction for the cell's size, form B is the lowest, and form C is 0.19 eV higher and form A is 0.23 eV higher. Energies are counted from the interstitial's lowest form, and the potential's values, with the same correction for the cell's size, are in brackets. Those, and the lengths of the hops, come from structures that the potential relaxed and DFT didn't. The interstitial's hop calculated in r²SCAN is one from form B to form C, in which 2 atoms move together, by 1.19 and 0.89 Å, with its saddle at 0.19 eV (0.17). Taken as they stand, DFT's energies give 0.19 eV, which fails a check and may be far too low. The barrier includes +0.02 eV for the strain between the defect and its periodic copies, which is the change that the potential finds in a cell of 288 atoms (16.7 Å), on structures that it relaxed and DFT didn't. In the potential the limiting hop only rises, with no saddle, so its top is the interstitial at its upper end. At the geometries that the potential gave for the interstitial and the saddle, r²SCAN found forces of 0.12 eV/Å (rms). Relaxing them in r²SCAN moved atoms by up to 0.15 Å. That took 1 step for the interstitial and 2 steps for the saddle. In the cell of 72 atoms, the 7 images of the limiting hop's band, with its ends, lie 0.03, 0.06, 0.09, 0.13, 0.16, 0.16 and 0.17 eV above the interstitial's lowest form there. Those are the potential's energies, on structures that it relaxed and DFT didn't. Fixed settings of the search for hops, unless a run says otherwise: BFGS relaxes the defect's forms to 0.015 eV/Å or for 150 steps, whichever comes first. A band starts with 5 to 9 images between its ends, and has springs of 1 eV/Å² and the improved tangent. FIRE moves it to 0.3 eV/Å or for 25 steps, and then, with its top image climbing and looser limits for the others, to 0.04 eV/Å or for 80 steps. A band that passes a resting place is split there. A top image that hasn't settled is then moved on its own, by BFGS. A hop is given up if its ends relax to other places, if over 0.12 eV/Å is left on its top image, or if an atom jumps over 2.2 Å between images. In a larger cell BFGS relaxes each form and saddle to 0.01 eV/Å or for 110 steps, with a saddle kept from moving along its band. Any band still running 120 minutes into the search is stopped, and so is any relaxation at 180 minutes. Fixed settings of DFT's correction of a hop: it takes up to 10 quasi-Newton steps, which start from the potential's force constants and move no atom over 0.2 Å. They end once the next is predicted to change the energy by under 0.02 eV, or 0.06 after the last that is allowed, and that change is added. A saddle whose first forces reach 0.15 eV/Å (rms) is also tested by a step off it. In the supercell the potential has 0.17 eV for the saddle that limits its own easiest path, and on the same structures, with no atom moved, a second potential, PET-OMat, has −0.19 eV."]}, "run_times": {"this_calculation": ["The learned potential PET-MAD, relaxations and nudged elastic bands for an interstitial's hops (73 atoms, at least 11 paths, minima and saddles relaxed again with 289 atoms): 36 min on 16 vCPUs (Intel Xeon).", "The learned potential PET-MAD, finite-difference Hessian to precondition DFT's steps, 4 runs (73 atoms): 2.8 to 3.0 min each on 4 vCPUs (AMD EPYC), summing to 12 min.", "r²SCAN single point, 12 runs (73 atoms, 75 k-points): 9.0 to 62 min each on 16 vCPUs, summing to 4.1 h.", "Together these used 77 vCPU-hours."]}}